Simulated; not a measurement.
{"material": "A free film of monoclinic (P2₁/c) ZrO2 with (-111) faces, 6 layers of cations thick, at its crystal's own lattice, bare, doped with 1 × (1 Sr for Zr and 1 O vacancy) in the cell", "series": ["A free film of a compound in the phase monoclinic (P2₁/c) with (-111) faces, 6 layers of cations thick, at its crystal's own lattice, bare, doped with 1 × (1 Sr for the host's cation and 1 O vacancy) in the cell. What changes is the compound.", "A free film of monoclinic (P2₁/c) ZrO2 with (-111) faces, 6 layers of cations thick, at its crystal's own lattice, bare, doped with 1 × (a dopant's neutral group) in the cell. What changes is the dopant.", "A free film of monoclinic (P2₁/c) ZrO2 with (-111) faces, 6 layers of cations thick, at its crystal's own lattice, with both faces ended alike, doped with 1 × (1 Sr for Zr and 1 O vacancy) in the cell. What changes is the ending.", "A free film of ZrO2, 6 layers of cations thick, with 4 in each, at its crystal's own lattice, doped with 1 × (1 Sr for Zr and 1 O vacancy) in the cell. What changes is the phase and its face."], "method": "Plane-wave PAW DFT in VASP 6.6.1, with static nuclei and a 600 eV cutoff, on a neutral periodic film of Zr23SrO47 with 14 Å of vacuum and a dipole correction. It was cut from the crystal's r²SCAN+rVV10 structure (indexed on a cell of 5.130, 5.234 and 5.291 Å at 90.0°, 99.1° and 90.0°), with a face of 6.760 × 7.328 Å at 63.6°. Energies are on a 1×2 k-mesh that is shifted off Γ. Levels are on a 2×2 one with Γ, which can miss a band's edge, and so are HSE06's energies, as differences from r²SCAN+rVV10's. One-shot HSE06 is HSE06's energy and levels on r²SCAN+rVV10's orbitals, without self-consistency. There is no vibrational energy, substrate or electrode. The cell has 24 cation sites, 4 in each layer, so the dopants aren't dilute. At each depth the learned potential PET-MAD, with an electrostatic term of ours, searched their sites and surroundings, from the undoped film's r²SCAN+rVV10 structure. The dopants stay in the named layers of cations, or for an anion beside them, and anything that only balances their charge may lie about a layer further. The middle is only 2 layers under a face's, so it isn't the bulk. It is both central layers, which dopants may share, so the sign of the vacuum's step there can depend on which the search took. r²SCAN+rVV10 relaxed the lowest few, with every atom free and steps from PET-MAD, and the other functionals' values are single points on the lowest that keeps the phase, or failing that the lowest. For the solution energy the undoped film takes up 1 cation of rock-salt SrO and gives off 1 cation of monoclinic ZrO2. By our own mark, a doped film keeps its phase if the bonds of the half of its cations that lie furthest from the dopants are, as vectors, within 0.16 Å of the undoped film's on average.", "known_errors": ["r²SCAN+rVV10's segregation energies, against 4 estimated from annealed surfaces (Y in ZrO2 and Al2O3, Ca in MgO and Mg in Al2O3): 143% off on average (our mark is 50%), and 3 are too large in size; 4 of 4 have the right sign. This missed our marks. Their trends across dopants, and the solution energies, are unchecked.", "The crystals' ionisation energies in HSE06, one-shot or self-consistent, against 9 from photoemission on oxides and GaN: 7% off on average (our mark is 10%), and 3 are too large in size; the changes between them are 71% off (mark 50%), and 24 of 27 go the right way. This missed our marks.", "A search with twice the effort, from another seed, found a lower form, by over 0.05 eV a cell, in 3 of 35 of the dopants' depths that keep their phase. The largest gain was 1.05 eV a cell, or 70% of their mean solution energy.", "In PBEsol, Quantum ESPRESSO's energies for each area differ from VASP's by 1.1% on average, in 82 of our bare films.", "On average over the 319 of our bare ZrO2 films that had both, one-shot HSE06 differs from self-consistent HSE06 by 0.2% in the energy for each area, +0.05 eV (+0.6%) in the ionisation energy and +0.12 eV (+2.4%) in the gap.", "A dopant's own empty level may be further off. One-shot gaps are wider than self-consistent ones by 10% in TiO2, 32% in CeO2, and within 5% of them in our other compounds that had both.", "A doped film often has several nearly tied forms, and which is lowest can change the vacuum's step by 1 eV, or as much as its whole size."], "doubts": ["Some of these results are doubtful; see the notes after them."], "thickness_at_the_crystal's_density_nm": 1.9, "segregation_energy_eV_per_Sr": {"about": "The film's energy with the dopants there, over that with them in its middle.", "in the top layer": {"r²SCAN+rVV10": -2.407, "r²SCAN": -2.346, "PBEsol": -2.308, "LDA": -2.428, "one-shot HSE06": -2.39, "methods_agree_on_the_sign": "yes"}, "in the second layer": {"r²SCAN+rVV10": -0.793, "r²SCAN": -0.726, "PBEsol": -0.776, "LDA": -0.959, "one-shot HSE06": -0.756, "methods_agree_on_the_sign": "yes"}}, "about_the_edges": "Against the vacuum beside each face. The film's own edges are its last filled and first empty levels, wherever in the film they lie.", "the_undoped_film's_own_edges_eV": {"r²SCAN+rVV10": {"top": {"ionisation_energy": 6.85, "electron_affinity": 2.96}, "bottom": {"ionisation_energy": 6.85, "electron_affinity": 2.95}, "gap": 3.89}, "one-shot HSE06": {"top": {"ionisation_energy": 7.6, "electron_affinity": 2.52}, "bottom": {"ionisation_energy": 7.59, "electron_affinity": 2.52}, "gap": 5.08}}, "about_the_sites": "Coordinations are Hoppe's effective ones, with their weighted bond lengths, and charges are Bader's. A vacancy's place is the undoped film's O site that is left over when the others are paired with the doped film's anions. Those often move so that two or more sites share the vacancy, and another of them, a few Å away, could then as well have been given.", "with_the_dopants": {"in the top layer": {"search": "PET-MAD relaxed 574 starts, of which 0 left the phase, and r²SCAN+rVV10 relaxed 2. Of PET-MAD's starts, 2 came from the forms that like dopants or hosts take. The others ended +0.22 eV from this one.", "r²SCAN+rVV10_change_in_the_bonds_far_from_them_A": 0.0, "that_change_in_each_layer_from_the_top_A": [0.46, 0.08, 0.02, 0.01, 0.0, 0.01], "solution_energy_eV_per_Sr": {"r²SCAN+rVV10": -0.874, "r²SCAN": -0.867, "PBEsol": -0.898, "LDA": -0.959, "one-shot HSE06": -0.937, "methods_agree_on_the_sign": "yes"}, "change_from_the_undoped_film_in_the_top's_vacuum_over_the_bottom's_eV": {"r²SCAN+rVV10": -1.25, "r²SCAN": -1.25, "PBEsol": -1.22, "LDA": -1.22}, "the_film's_own_edges_eV": {"r²SCAN+rVV10": {"top": {"ionisation_energy": 5.6, "electron_affinity": 1.7}, "bottom": {"ionisation_energy": 6.85, "electron_affinity": 2.95}, "gap": 3.9}, "one-shot HSE06": {"top": {"ionisation_energy": 6.35, "electron_affinity": 1.26}, "bottom": {"ionisation_energy": 7.6, "electron_affinity": 2.51}, "gap": 5.09}}, "r²SCAN+rVV10_sites": [{"what": "Sr", "depth_under_the_top_layer_A": -0.63, "coordination": 5.0, "bond_A": 2.436, "bader_charge_e": 1.64}, {"what": "O vacancy", "depth_under_the_top_layer_A": -1.18, "distances_to_those_before_A": [1.95]}]}, "in the second layer": {"search": "PET-MAD relaxed 630 starts, of which 1 left the phase, and r²SCAN+rVV10 relaxed 4. Of PET-MAD's starts, 10 came from the forms that like dopants or hosts take. The others ended +0.46, +0.48 and +0.59 eV from this one.", "r²SCAN+rVV10_change_in_the_bonds_far_from_them_A": 0.04, "that_change_in_each_layer_from_the_top_A": [0.82, 0.44, 0.13, 0.06, 0.03, 0.02], "solution_energy_eV_per_Sr": {"r²SCAN+rVV10": 0.74, "r²SCAN": 0.752, "PBEsol": 0.634, "LDA": 0.51, "one-shot HSE06": 0.697, "methods_agree_on_the_sign": "yes"}, "change_from_the_undoped_film_in_the_top's_vacuum_over_the_bottom's_eV": {"r²SCAN+rVV10": -0.61, "r²SCAN": -0.62, "PBEsol": -0.58, "LDA": -0.58}, "the_film's_own_edges_eV": {"r²SCAN+rVV10": {"top": {"ionisation_energy": 6.23, "electron_affinity": 2.47}, "bottom": {"ionisation_energy": 6.84, "electron_affinity": 3.08}, "gap": 3.75}, "one-shot HSE06": {"top": {"ionisation_energy": 6.97, "electron_affinity": 2.0}, "bottom": {"ionisation_energy": 7.59, "electron_affinity": 2.61}, "gap": 4.97}}, "r²SCAN+rVV10_sites": [{"what": "Sr", "depth_under_the_top_layer_A": 2.96, "coordination": 7.0, "bond_A": 2.43, "bader_charge_e": 1.59}, {"what": "O vacancy", "depth_under_the_top_layer_A": -0.43, "distances_to_those_before_A": [4.99]}]}, "in the middle": {"search": "PET-MAD relaxed 584 starts, of which 3 left the phase, and r²SCAN+rVV10 relaxed 3. Of PET-MAD's starts, 5 came from the forms that like dopants or hosts take. The others ended +0.03 and +0.13 eV from this one.", "r²SCAN+rVV10_change_in_the_bonds_far_from_them_A": 0.05, "that_change_in_each_layer_from_the_top_A": [0.13, 0.18, 0.55, 0.14, 0.02, 0.01], "solution_energy_eV_per_Sr": {"r²SCAN+rVV10": 1.532, "r²SCAN": 1.479, "PBEsol": 1.41, "LDA": 1.47, "one-shot HSE06": 1.453, "methods_agree_on_the_sign": "yes"}, "change_from_the_undoped_film_in_the_top's_vacuum_over_the_bottom's_eV": {"r²SCAN+rVV10": -0.04, "r²SCAN": -0.03, "PBEsol": -0.02, "LDA": -0.03}, "the_film's_own_edges_eV": {"r²SCAN+rVV10": {"top": {"ionisation_energy": 6.82, "electron_affinity": 3.16}, "bottom": {"ionisation_energy": 6.86, "electron_affinity": 3.19}, "gap": 3.66}, "one-shot HSE06": {"top": {"ionisation_energy": 7.57, "electron_affinity": 2.73}, "bottom": {"ionisation_energy": 7.61, "electron_affinity": 2.76}, "gap": 4.85}}, "r²SCAN+rVV10_sites": [{"what": "Sr", "depth_under_the_top_layer_A": 6.5, "coordination": 6.4, "bond_A": 2.453, "bader_charge_e": 1.6}, {"what": "O vacancy", "depth_under_the_top_layer_A": 6.16, "distances_to_those_before_A": [1.68]}]}}, "r²SCAN+rVV10_structure_with_the_dopants_in_the_top_layer": {"cell_A": [[6.76, 0.0, 0.0], [3.255, 6.566, 0.0], [0.0, 0.0, 32.0]], "fractional_positions": {"O": "0.3861 0.4554 0.7805; 0.7993 0.0036 0.7801; 0.0625 0.1929 0.7716; 0.7814 0.5616 0.7637; 0.4819 0.1706 0.7280; 0.0400 0.6878 0.7238; 0.4342 0.8135 0.7154; 0.7824 0.2506 0.6957; 0.1408 0.3551 0.6814; 0.7129 0.8842 0.6722; 0.3859 0.5264 0.6592; 0.1109 0.9051 0.6497; 0.7918 0.5510 0.6332; 0.3490 0.0750 0.6272; 0.7142 0.1931 0.6155; 0.0905 0.6037 0.5932; 0.4479 0.7262 0.5817; 0.0081 0.2483 0.5761; 0.6906 0.8966 0.5615; 0.4138 0.2718 0.5489; 0.0953 0.9198 0.5338; 0.6563 0.4413 0.5277; 0.0116 0.5653 0.5159; 0.3955 0.9704 0.4949; 0.7522 0.0933 0.4829; 0.3124 0.6161 0.4768; 0.9941 0.2639 0.4623; 0.7171 0.6386 0.4491; 0.4000 0.2869 0.4351; 0.9594 0.8091 0.4288; 0.3166 0.9337 0.4169; 0.6970 0.3393 0.3955; 0.0592 0.4585 0.3841; 0.6155 0.9853 0.3778; 0.3013 0.6298 0.3641; 0.0220 0.0079 0.3504; 0.7088 0.6551 0.3361; 0.2635 0.1788 0.3292; 0.6218 0.2912 0.3170; 0.0136 0.7018 0.2975; 0.3639 0.8331 0.2865; 0.9186 0.3572 0.2803; 0.5957 0.0014 0.2561; 0.3271 0.3635 0.2472; 0.0282 0.0310 0.2362; 0.5619 0.5426 0.2331; 0.9399 0.6751 0.2195", "Sr": "0.2069 0.8297 0.7744", "Zr": "0.7128 0.2929 0.7578; 0.1633 0.3859 0.7480; 0.7086 0.8420 0.7382; 0.5036 0.2181 0.6639; 0.0338 0.6634 0.6555; 0.4652 0.7680 0.6535; 0.9882 0.2138 0.6434; 0.8077 0.5861 0.5658; 0.3347 0.0321 0.5575; 0.7697 0.1345 0.5522; 0.2951 0.5826 0.5440; 0.1141 0.9533 0.4663; 0.6386 0.4002 0.4584; 0.0728 0.5026 0.4536; 0.5976 0.9492 0.4451; 0.4173 0.3205 0.3681; 0.9430 0.7694 0.3596; 0.3826 0.8645 0.3536; 0.9006 0.3209 0.3463; 0.2414 0.1366 0.2642; 0.7315 0.6864 0.2640; 0.6820 0.2445 0.2555; 0.1956 0.6880 0.2471"}}, "notes_on_the_results": {"doubts": ["With the dopants in the second layer, the O vacancy has ended at or partly at the top face, so the values there include its own segregation."]}, "run_times": ["a crystal's r²SCAN+rVV10 relaxation in VASP, with steps from PET-MAD (12 atoms): 274 s on 16 vCPUs (AMD EPYC).", "a search of the faces with the learned potential PET-MAD, 2 runs (72 atoms): 107 to 313 s each on 16 vCPUs (Intel Xeon).", "a film's r²SCAN+rVV10 relaxation in VASP, with steps from PET-MAD, 10 runs (71 to 72 atoms): 894 to 1,861 s each on 16 vCPUs (AMD EPYC, Intel Xeon).", "a search of the dopants' sites with the learned potential PET-MAD, 12 runs (71 atoms): 207 to 777 s each on 32 vCPUs (AMD EPYC, Intel Xeon).", "a search of the dopants' sites with the learned potential PET-MAD, 5 runs (71 atoms): 62 to 78 s each on 8 vCPUs (AMD EPYC, Intel Xeon).", "a film's single points in VASP, in r²SCAN+rVV10, r²SCAN, PBEsol and the LDA, with Bader's charges by critic2, 4 runs (71 to 72 atoms): 1,269 to 2,133 s each on 16 vCPUs (AMD EPYC, Intel Xeon).", "a film's one-shot HSE06 single point in VASP, after one in r²SCAN+rVV10, 4 runs (71 to 72 atoms): 1,086 to 2,082 s each on 32 vCPUs (AMD EPYC, Intel Xeon).", "a crystal's single points in VASP, in r²SCAN+rVV10, r²SCAN, PBEsol and the LDA, with Bader's charges by critic2, 2 runs (2 to 12 atoms): 99 to 253 s each on 8 vCPUs (AMD EPYC).", "a crystal's one-shot HSE06 single point in VASP, after one in r²SCAN+rVV10, 3 runs (2 to 12 atoms): 41 to 276 s each on 8 vCPUs (AMD EPYC).", "a crystal's r²SCAN+rVV10 relaxation in VASP, with steps from PET-MAD (2 atoms): 77 s on 8 vCPUs (AMD EPYC).", "a crystal's single points in VASP, in r²SCAN+rVV10, r²SCAN, PBEsol and the LDA, with Bader's charges by critic2 (12 atoms): 179 s on 16 vCPUs (AMD EPYC)."]}